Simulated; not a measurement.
{"material": "amorphous In₈₀Sn₂₀ oxide", "family": "amorphous oxide semiconductors", "design": {"base": "In", "second": "Sn", "second_percent": 20, "third": null, "third_percent": 0, "fourth": null, "fourth_percent": 0}, "nominal_atomic_percent": {"In": 30.77, "O": 61.54, "Sn": 7.69}, "method": "The learned potential PET-MAD-S 1.6 cooled 6 melts of about 98 atoms (starting temperature 3300 to 4200 K) at 72 to 240 K/ps, with its pressure corrected to DFT's, to 45% of their starting temperature, and then to 300 K in a few ps. r²SCAN+rVV10 then relaxed each glass's atoms and volume at 0 K. Springs kept the hot anions from pairing. So fast a quench leaves more disorder than a real glass has, and the composition may really crystallise or unmix. VASP then calculated the cells in r²SCAN+rVV10 at one k-point, without spin. A cell counts as relaxed if no force is over 0.15 eV/Å. A learned potential proposes how the ions follow a strain or a field, and directions in which it slides are pinned. That can leave one cell's modulus a fifth too high. The moduli are Voigt's averages, an upper bound. Neighbours are counted within 1.32 times the cation's usual distance to its three nearest anions, and their means are over the cations. The mean bond length averages each kind of bond's median. The formation energy is from the elements' crystals and molecules, whose runs had their own cutoff and k-meshes, with no correction. The electrons' responses are plain r²SCAN's. ε∞ is from our DFT code, by perturbation theory on a 3×3×3 mesh, with the cells as VASP had relaxed them. The ions' part of κ is VASP's, with Born charges from a finite field at one k-point. The spectrum is VASP's, of independent electrons on a 3×3×3 mesh, with the empty bands raised by HSE06's shift. Tauc's line is fitted where α is 30,000 to 200,000 per cm, and no gap is given where it ends well below the cells' lowest transitions. The index is at 633 nm, from our DFT code's ε∞, with that spectrum's dispersion.", "check_against_measurements": {"summary": "Against measurements on dense films and bulk glasses of oxides and oxynitrides, this method's mean error, and its root-mean-square error in a change, were: density 1% low and 5% (45 cases); Young's modulus 18% low and 21% (29 cases); index 1% high and 3% (34 cases); dielectric constant κ 3% low and 37% (76 cases); Tauc gap 13% low and 23% (31 cases, and 1 with no value). Over amorphous materials of all sorts, they were 1% high and 2% for 50 bond lengths, and 1% high and 13% for 53 coordination numbers. No formation energy or thermal conductivity was compared. Those cases had ε∞ from VASP's finite field at one k-point, so the index and κ with our DFT code's ε∞ haven't been compared with measurements.", "properties": {"density": {"bar": "met", "least_change_taken_as_resolved": "12%"}, "Young's modulus": {"bar": "missed, with an error in a change of 21% (23% among films), against a bar of 11% and 64% for predicting no change", "least_change_taken_as_resolved": "26%"}, "refractive index": {"bar": "missed, with an error in a change of 4.1% among films, against a bar of 3.5% and 19% for predicting no change", "least_change_taken_as_resolved": "7%"}, "dielectric constant κ": {"bar": "missed, with an error in a change of 37% (45% among films), against a bar of 15% and 90% for predicting no change", "least_change_taken_as_resolved": "57%"}, "mean bond length": {"bar": "missed, with an error in a change of 2.7% among films, against a bar of 2% and 22% for predicting no change", "least_change_taken_as_resolved": "4%"}, "mean coordination number": {"bar": "missed, with an error in a change of 13% (15% among films), against a bar of 10% and 69% for predicting no change", "least_change_taken_as_resolved": "17%"}}}, "density_g_per_cm3": {"mean": 6.799, "standard_error": 0.06, "cells": 6}, "youngs_modulus_gpa": {"mean": 105.693, "standard_error": 6.319, "cells": 6}, "refractive_index": {"mean": 2.203, "standard_error": 0.012, "cells": 4}, "static_dielectric_constant": {"mean": 17.18, "standard_error": 0.734, "cells": 4}, "mean_coordination": {"mean": 5.68, "standard_error": 0.056, "cells": 6}, "mean_bond_length_angstrom": {"mean": 2.139, "standard_error": 0.002, "cells": 6}, "formation_energy_ev_per_atom": {"mean": -1.768, "standard_error": 0.007, "cells": 6}, "reuss_lower_bound_on_youngs_modulus_gpa": 89.141, "neighbours": {"In": {"O": {"number": 5.65, "median_distance_angstrom": 2.159}}, "O": {"In": {"number": 2.825, "median_distance_angstrom": 2.159}, "Sn": {"number": 0.725, "median_distance_angstrom": 2.064}}, "Sn": {"O": {"number": 5.8, "median_distance_angstrom": 2.064}}}, "notes_on_the_results": {"remarks": ["2 of the 6 melts showed Bragg peaks at first, and ended amorphous only when cooled again, faster.", "HSE06's highest filled and lowest empty levels at Γ, which may be a defect's, lie 2.01, 2.05, 1.75, 1.89 eV apart in the cells. It puts the six levels on each side of the gap 1.08 eV further apart, on average, than r²SCAN does.", "No Tauc gap is given, since the fitted line ends below the cells' lowest transitions.", "The cells' own indices are 2.218, 2.193, 2.175, 2.227, and those cells' mean density is 6.808 g/cm³.", "These cells' mean spectrum absorbs at the index's wavelength (α is about 2,000 cm⁻¹), so that figure is the real part."]}, "run_times": ["melt and quench on the learned potential PET-MAD-S 1.6, 3 runs (99 atoms): 3,208 to 3,982 s each on 16 vCPUs (AMD EPYC, Intel Xeon).", "r²SCAN response to a field in our DFT code, 4 runs (96 to 99 atoms): 30 to 31 s each on one H100."]}